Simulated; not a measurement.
{"formula": "Zn2GeSiP4", "space_group": "I-4", "property": "point defect", "of": {"defect": "Ge on Si's site"}, "method": {"name": "r²SCAN supercell at one k-point, searched from several starting structures in PBEsol, corrected for its size, and set against HSE06's band edges", "program": "VASP 6.6.1, with our DFT code for the band edges and the permittivity, and pydefect 0.10.1 for the correction"}, "notes": ["Charges from +2 to −2 were calculated, in a supercell of 48 atoms whose images lie 10.1 Å apart. There, at one mean-value k-point, away from Γ, VASP relaxed 16 defect structures with PBEsol, and then, with r²SCAN, the best at each charge that the defect held. A relaxation stops, often at its first step in the second functional, once it is predicted to gain under 4 meV more in the first or 8 meV in the second, and that gain is counted. One that runs out of steps may have up to 50 meV left. The size correction (after Kumagai and Oba) uses a static permittivity of 11.7 to 11.9 by axis.", "An electron that might trap itself beside it wasn't sought. Only the nearest neighbours are listed, so longer bonds may be left out.", "The remaining notes are on the crystal's structure and ground state.", "The gap in r²SCAN is typically 20 to 30% too narrow, by our tests."], "caution": "Some of these results are doubtful; see the notes after them.", "structure": {"cell": {"a": 5.413, "c": 10.595}, "sites": [["Zn", "2a", 0, 0, 0], ["Zn", "2c", 0, 0.5, 0.25], ["Ge", "2b", 0, 0, 0.5], ["Si", "2d", 0, 0.5, 0.75], ["P", "8g", 0.2395, 0.2563, 0.6277]], "relaxed_in": "r²SCAN", "starting_structure": "a calculated one from the Open Quantum Materials Database"}, "values": {"host_band_gap_eV": 1.89, "stable_charges": [0], "transition_levels": [], "formation_energy_with_fermi_level_at_valence_band_top_eV": {"0": 0.03}, "formation_energy_with_fermi_level_in_mid_gap_eV": 0.03, "growth_for_these_energies": {"favours_the_defect": "most", "chemical_potentials_from_elements_at_0_K_eV": {"Ge": 0.0, "Si": -0.46}, "in_equilibrium_with": ["solid ZnGeP₂ from the Materials Project", "solid ZnSiP₂ from the Materials Project"]}}, "ground_state": {"method": "r²SCAN", "program": "our DFT code", "energy_above_hull_meV_per_atom": 0, "magnetic_order": "none"}, "notes_on_the_results": {"notes": ["Aligned by the mean electrostatic potential, HSE06's valence-band top lies 0.30 eV below r²SCAN's, and its conduction-band bottom 0.17 eV above r²SCAN's, whose gap is 1.41 eV with the supercell's settings. Unless it is said below, a deep level stays put while those edges move, so its depth changes by that edge's shift.", "The defect is neutral at every Fermi level, with no level in the gap.", "At a charge of 0, it has 4 P at 2.33 Å, where Si had 4 P at 2.26 Å.", "With the Fermi level at the valence-band top, the formation energy is 1.82 eV at a charge of +2. By these runs that charge is never stable, and in a larger cell the defect may not keep it."], "on_the_method": {"known_error": "This sort of defect wasn't checked systematically, but donors' levels deeper than 0.1 eV were 0.4 eV from measured ones on average, and anion vacancies' 0.6 eV; formation energies were 0.5 eV off for Schottky and Frenkel pairs, nearly all in halides, and a like calculation of neutral oxygen vacancies was 0.8 eV off."}}, "run_times": {"this_property": ["Our DFT code, r²SCAN single point (8 atoms, 75 k-points): 7 s on 4 vCPUs (AMD EPYC).", "Our DFT code, HSE06 single point with band energies, 2 runs (8 atoms, 5×5×5 k-mesh): 62 s (bands at 1 k-point) and 91 s (bands at 3 k-points) on 16 vCPUs (AMD EPYC).", "Our DFT code, r²SCAN single point with band energies (8 atoms, 128 k-points, bands at 4 k-points): 10 s on 4 vCPUs (AMD EPYC).", "Our DFT code, r²SCAN DFPT Γ-point phonons, permittivity and Born charges with their ground state (8 atoms, 5×5×5 k-mesh, further k-points of its own for the field's response): 27 s on 16 vCPUs (AMD EPYC).", "pydefect, finite-size charge corrections, 14 runs: 2 s each on 4 vCPUs (Intel Xeon), summing to 28 s.", "Its runs, timed or not, include those on the perfect crystal, and any on an element, but not those behind its hull of competing phases."]}}